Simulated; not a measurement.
{"subject": "A step of wet etching: the Si–Si bond of SiF₃–SiH₂PH₂, attacked in water by water, with 3 further water molecules", "context": "The cluster is a free molecule that stands for one site of phosphorus-doped silicon, with no lattice to hold it. The etchant is met in rinses and every aqueous bath. Clusters and etchants are crossed systematically, so this needn't be a workable etch, and one step's rate isn't a film's etch rate.", "cluster_smiles": "F[Si:1](F)(F)[SiH2:2]P", "etchant_smiles": "[OH2:3]", "numbered_atoms": "1 is the centre, 2 leaves it, and 3 or an atom like it attacks. Protons on N, O, S and halogens are free to move, so the names are of the starting forms.", "total_charge": 0, "method": {"search": "A learned potential (OrbMol-v2), with a correction for the solvent that we fitted to DFT, searched at random for the complexes, intermediates and saddles, with protons passing directly or by way of the other molecules. It kept only paths on which the named etchant breaks the named bond, though a water may bind the centre too, and which leave the cluster's other bonds whole. So an attack by another of the molecules, on another bond or on a capping group may be faster. Most of that search ran on a quicker network that we taught to copy the potential, which then refined the lowest. All structures are closed shells, so no path by way of radicals, or of the solid's own electrons and holes, was searched.", "structures_and_vibrations": "B3LYP-D4 in PySCF, in a C-PCM continuum of water with SMD's radii (but at least 2 Å for metals), then converged the lowest candidates, followed each saddle downhill to both its ends by relaxations in short steps, and gave the vibrations, by differences of its forces. Its basis is def2-SVP on H to F, and def2-TZVP on heavier atoms without the main groups' f functions, with diffuse functions on N, chalcogens and halogens. Every structure, vibration and energy here is from DFT or beyond. ", "energies": "Final energies are single points by PySCF, in the def2-TZVPD basis with density fitting, in SMD's continuum of water at 25 °C, with SMD18's radii for Br and I and at least 2 Å for each metal. Elements past Kr have def2's scalar-relativistic core potentials, and there is no other relativity, no spin–orbit coupling and no counterpoise correction. The second continuum is C-PCM, with 1.2 times the van der Waals radii (1.32 Å for H, and at least 2.4 Å for metals) and no surface tensions. The values in a vacuum are on the same structures. There most ions with two or more negative charges don't bind their last electrons, which only the basis holds in. CCSD(T) is a composite estimate of its basis limit in a vacuum, with ωB97M-V's solvation energy added: Hartree–Fock in quadruple zeta, MP2's correlation extrapolated from triple and quadruple zeta (both by PySCF), and Psi4's DLPNO-CCSD(T) less its local MP2 in triple zeta, with its normal cut-offs, but for a tight one on pairs and looser ones on triples. The bases are jun-cc-pV(n+d)Z for H, B to F and Al to Cl, cc-pwCVnZ for the d block, and aug-cc-pwCVnZ less its highest diffuse shell for the heavier p block, with core potentials from Cu on. The d block's outer cores and the heavier p block's d shells are correlated, and other cores are frozen. On 14 small reactions of ours, the local approximation was 0.014 eV (0.6% of their mean size) from canonical CCSD(T) on average, and at most 0.04 eV (3%), and bound every complex a little too weakly.", "charges_and_bond_orders": "Charges, Wiberg's bond orders (both in intrinsic atomic orbitals) and frontier levels are ωB97M-V's in SMD. Atoms are numbered by their lines in that point's own structure, and angles are in degrees.", "free_energies": "A free energy adds to each method's energy the zero-point and thermal terms of a rigid rotor and harmonic oscillator, with Grimme's free-rotor entropy for soft modes, at 1 mol/L. Each state is the lowest arrangement that was found for it, with no symmetry number or entropy of conformers, so values are for one bond. Changes of conformer and of hydrogen bonds, the moves of protons away from an intermediate's centre or within the reactants' and products' complexes, and a metal's uptake of water are all taken to be fast.", "barriers_and_rates": "The barrier is the largest rise in free energy along the path, from the separate reactants, their complex, or any intermediate that is reached before that rise's top. B3LYP-D4, with estimated thermal terms, judges which minima off the path are so reached. But where such a minimum seemed deep enough to raise the barrier, and its way in lay within about 30 kJ/mol of that top, ωB97M-V at 25 °C settles it for all methods. Every method's barrier is along the path that is lowest by ωB97M-V, which needn't be its own lowest. Rates are Eyring's, with no tunnelling or recrossing. The continuum is that of pure water at 25 °C at every temperature, which is a rough stand-in for a hot or concentrated bath, and its own entropy is counted in the energy. Bringing molecules together costs a gas's entropy here, so a barrier from the separate reactants probably grows too fast with temperature, by roughly 15 kJ/mol in 100 K, and these rates give no reliable activation energy."}, "known_errors": "These calculations missed their check against measurements, in every method. On 31 measured rates of molecules in water, ωB97M-V's barriers are 13 kJ/mol (17%) off on average, which is over a hundredfold in rate. It orders 49 of 53 clearly different pairs of molecules' rates rightly, but its differences are about as far off as the measured ones are large. Against 19 etch rates of Si, Ge and their compounds, each taken as one site's barrier, it's 27 kJ/mol (30%) off, and orders only 16 of 21 clear pairs rightly, so it doesn't predict selectivities. Its 22 activation energies are 30 kJ/mol (51%) too low on average. No molecule tested an oxidation, fluoride's attack on Si, or any bond of Si or Ge but Si–O, and nothing tested HfO₂, ZrO₂, a low-k film or any III–V compound but AlN. For Si–Si and Si–H bonds, ωB97M-V's barriers are 4 kJ/mol (5%) off on average against five etch rates of silicon, in baths with no oxidant. In our own tests, three new searches in place of the one, with an earlier and less thorough way of following them up, moved 102 barriers by 4 kJ/mol (6%) on average, 13 of them by over 10, and by at most 26. Converging and vibrating the structures again in a triple-zeta basis on every atom moved 21 smaller cases' barriers by 1.2 kJ/mol (1.4%) on average, and by at most 4. The forces leave out the grid's response. Adding it, on a finer grid, moved 34 structures' free energies by 0.3 kJ/mol on average (0.4% of a typical barrier), and by at most 3.", "separate_reactants": {"about": "The zero of every level is the cluster alone at 1 mol/L, and the etchant together with its waters at 13.8 mol/L, which is pure water's 55.3 shared among such clusters, each in the continuum.", "cluster": {"centre": "Si2", "centre's_charge": 1.68, "centre's_neighbours": [{"atoms": "Si2–Si5", "group": "SiH₂(P), which leaves", "length_ang": 2.33, "bond_order": 0.91, "charge": 0.33}, {"atoms": "Si2–F1", "group": "F", "length_ang": 1.605, "bond_order": 0.64, "charge": -0.58, "hydrogen_bonds_accepted": 0, "angle_from_the_leaving_atom": 113}, {"atoms": "Si2–F3", "group": "F", "length_ang": 1.604, "bond_order": 0.64, "charge": -0.58, "hydrogen_bonds_accepted": 0, "angle_from_the_leaving_atom": 113}, {"atoms": "Si2–F4", "group": "F", "length_ang": 1.605, "bond_order": 0.65, "charge": -0.57, "hydrogen_bonds_accepted": 0, "angle_from_the_leaving_atom": 116}], "highest_filled_eV": -9.61, "lowest_empty_eV": 0.805}, "etchant_with_its_waters": {"molecules": "4 H₂O", "highest_filled_eV": -11.552}}, "mechanism": "associative: the centre takes a new group, and the bond breaks afterwards", "lowest_path_found": [{"point": "the reactants' complex", "molecules": "Si₂H₄PF₃ + 4 H₂O", "free_energy_at_25_C_kJ_per_mol": {"ωB97M-V": 19.3, "PBE0-D3(BJ)": 22.5, "r²SCAN-D4": 18.3, "LC-ωPBE-D3(BJ)": 21.9, "CCSD(T)": 24.7, "ωB97M-V in C-PCM": 23.3}, "energy_without_thermal_terms_by_ωB97M-V_kJ_per_mol": -26.5, "centre": "Si2", "centre's_charge": 1.65, "centre's_neighbours": [{"atoms": "Si2–Si5", "group": "SiH₂(P), which leaves", "length_ang": 2.326, "bond_order": 0.91, "charge": 0.33}, {"atoms": "Si2–F1", "group": "F", "length_ang": 1.625, "bond_order": 0.61, "charge": -0.59, "hydrogen_bonds_accepted": 0, "angle_from_the_leaving_atom": 106}, {"atoms": "Si2–F3", "group": "F", "length_ang": 1.607, "bond_order": 0.64, "charge": -0.58, "hydrogen_bonds_accepted": 0, "angle_from_the_leaving_atom": 118}, {"atoms": "Si2–F4", "group": "F", "length_ang": 1.608, "bond_order": 0.64, "charge": -0.58, "hydrogen_bonds_accepted": 0, "angle_from_the_leaving_atom": 120}], "imaginary_modes_counted_as_real_per_cm": ["14i"]}, {"point": "saddle 1", "what": "Between the two ends of its descents, Si2–O7 forms and H15 moves from O7 to O8.", "unstable_mode_per_cm": "197i", "that_mode_mostly_changes": ["Si2–O7"], "free_energy_at_25_C_kJ_per_mol": {"ωB97M-V": 46.7, "PBE0-D3(BJ)": 51.8, "r²SCAN-D4": 45.3, "LC-ωPBE-D3(BJ)": 49.4, "CCSD(T)": 53.5, "ωB97M-V in C-PCM": 51.3}, "energy_without_thermal_terms_by_ωB97M-V_kJ_per_mol": 5.2, "centre": "Si2", "centre's_charge": 1.66, "centre's_neighbours": [{"atoms": "Si2–Si5", "group": "SiH₂(P), which leaves", "length_ang": 2.345, "bond_order": 0.88, "charge": 0.29}, {"atoms": "Si2–F1", "group": "F", "length_ang": 1.616, "bond_order": 0.62, "charge": -0.58, "hydrogen_bonds_accepted": 0, "angle_from_the_leaving_atom": 102}, {"atoms": "Si2–F3", "group": "F", "length_ang": 1.618, "bond_order": 0.62, "charge": -0.58, "hydrogen_bonds_accepted": 0, "angle_from_the_leaving_atom": 102}, {"atoms": "Si2–F4", "group": "F", "length_ang": 1.621, "bond_order": 0.61, "charge": -0.57, "hydrogen_bonds_accepted": 0, "angle_from_the_leaving_atom": 101}, {"atoms": "Si2–O7", "group": "OH₂", "length_ang": 2.27, "bond_order": 0.24, "charge": -0.74, "hydrogen_bonds_accepted": 0, "angle_from_the_leaving_atom": 177}]}, {"point": "intermediate 1", "what": "an adduct", "molecules": "Si₂H₅POF₃⁻ + H₃O⁺ + 2 H₂O", "free_energy_at_25_C_kJ_per_mol": {"ωB97M-V": 14.1, "PBE0-D3(BJ)": 8.4, "r²SCAN-D4": 5.2, "LC-ωPBE-D3(BJ)": 8.0, "CCSD(T)": 25.5, "ωB97M-V in C-PCM": 23.9}, "energy_without_thermal_terms_by_ωB97M-V_kJ_per_mol": -41.0, "centre": "Si2", "centre's_charge": 1.66, "centre's_neighbours": [{"atoms": "Si2–Si5", "group": "SiH₂(P), which leaves", "length_ang": 2.347, "bond_order": 0.87, "charge": 0.27}, {"atoms": "Si2–F1", "group": "F", "length_ang": 1.738, "bond_order": 0.46, "charge": -0.63, "hydrogen_bonds_accepted": 1, "angle_from_the_leaving_atom": 92}, {"atoms": "Si2–F3", "group": "F", "length_ang": 1.645, "bond_order": 0.6, "charge": -0.6, "hydrogen_bonds_accepted": 0, "angle_from_the_leaving_atom": 123}, {"atoms": "Si2–F4", "group": "F", "length_ang": 1.724, "bond_order": 0.48, "charge": -0.65, "hydrogen_bonds_accepted": 0, "angle_from_the_leaving_atom": 90}, {"atoms": "Si2–O7", "group": "OH", "length_ang": 1.693, "bond_order": 0.66, "charge": -0.86, "hydrogen_bonds_accepted": 1, "angle_from_the_leaving_atom": 122}]}, {"point": "saddle 2", "what": "Between the two ends of its descents, Si2–Si5 breaks and H17 moves from O8 to Si5.", "unstable_mode_per_cm": "162i", "that_mode_mostly_changes": ["Si5–H17", "Si2–Si5"], "free_energy_at_25_C_kJ_per_mol": {"ωB97M-V": 90.4, "PBE0-D3(BJ)": 86.8, "r²SCAN-D4": 81.8, "LC-ωPBE-D3(BJ)": 103.4, "CCSD(T)": 100.6, "ωB97M-V in C-PCM": 101.6}, "energy_without_thermal_terms_by_ωB97M-V_kJ_per_mol": 46.4, "centre": "Si2", "centre's_charge": 2.06, "centre's_neighbours": [{"atoms": "Si2–Si5", "group": "SiH₂(P), which leaves", "length_ang": 3.299, "bond_order": 0.17, "charge": -0.18}, {"atoms": "Si2–F1", "group": "F", "length_ang": 1.599, "bond_order": 0.63, "charge": -0.56, "hydrogen_bonds_accepted": 1, "angle_from_the_leaving_atom": 77}, {"atoms": "Si2–F3", "group": "F", "length_ang": 1.602, "bond_order": 0.63, "charge": -0.58, "hydrogen_bonds_accepted": 0, "angle_from_the_leaving_atom": 179}, {"atoms": "Si2–F4", "group": "F", "length_ang": 1.597, "bond_order": 0.64, "charge": -0.56, "hydrogen_bonds_accepted": 0, "angle_from_the_leaving_atom": 79}, {"atoms": "Si2–O8", "group": "OH", "length_ang": 1.609, "bond_order": 0.82, "charge": -0.9, "hydrogen_bonds_accepted": 0, "angle_from_the_leaving_atom": 77}], "other_changing_bonds": [{"atoms": "Si5–H17", "length_ang": 2.541, "bond_order": 0.08}]}, {"point": "the products' complex", "molecules": "SiHOF₃ + SiH₅P + 3 H₂O", "free_energy_at_25_C_kJ_per_mol": {"ωB97M-V": -91.2, "PBE0-D3(BJ)": -76.9, "r²SCAN-D4": -92.2, "LC-ωPBE-D3(BJ)": -82.3, "CCSD(T)": -87.8, "ωB97M-V in C-PCM": -88.9}, "energy_without_thermal_terms_by_ωB97M-V_kJ_per_mol": -124.4, "centre": "Si2", "centre's_charge": 2.11, "centre's_neighbours": [{"atoms": "Si2–Si5", "group": "SiH₃(P), which leaves", "length_ang": 4.321, "bond_order": 0, "charge": 0.57}, {"atoms": "Si2–F1", "group": "F", "length_ang": 1.59, "bond_order": 0.65, "charge": -0.57, "hydrogen_bonds_accepted": 0}, {"atoms": "Si2–F3", "group": "F", "length_ang": 1.592, "bond_order": 0.65, "charge": -0.57, "hydrogen_bonds_accepted": 0}, {"atoms": "Si2–F4", "group": "F", "length_ang": 1.594, "bond_order": 0.64, "charge": -0.58, "hydrogen_bonds_accepted": 0}, {"atoms": "Si2–O8", "group": "OH", "length_ang": 1.575, "bond_order": 0.89, "charge": -0.95, "hydrogen_bonds_accepted": 0}]}], "barrier": {"at_25_C_kJ_per_mol": {"ωB97M-V": 90.4, "PBE0-D3(BJ)": 86.8, "r²SCAN-D4": 81.8, "LC-ωPBE-D3(BJ)": 103.4, "CCSD(T)": 100.6, "ωB97M-V in C-PCM": 101.6}, "range_over_the_methods_kJ_per_mol": 21.6, "that_range_as_percent_of_ωB97M-V's_barrier": 24, "by_ωB97M-V_it_runs": "from the separate reactants to saddle 2", "its_parts_by_ωB97M-V_kJ_per_mol": {"energy_in_a_vacuum": 76.6, "the_continuum": -30.2, "zero_point_energy": 0.0, "thermal_enthalpy": -0.1, "minus_T_times_entropy": 44.1}, "the_same_rise_by_the_structures'_B3LYP-D4_kJ_per_mol": 104.1}, "rates": [{"celsius": 25, "barrier_by_ωB97M-V_kJ_per_mol": 90.4, "log10_of_the_rate_per_second_in_pure_water": {"ωB97M-V": -3.0, "PBE0-D3(BJ)": -2.4, "r²SCAN-D4": -1.5, "LC-ωPBE-D3(BJ)": -5.3, "CCSD(T)": -4.8, "ωB97M-V in C-PCM": -5.0}}, {"celsius": 80, "barrier_by_ωB97M-V_kJ_per_mol": 99.4, "log10_of_the_rate_per_second_in_pure_water": {"ωB97M-V": -1.8, "PBE0-D3(BJ)": -1.3, "r²SCAN-D4": -0.6, "LC-ωPBE-D3(BJ)": -3.7, "CCSD(T)": -3.3, "ωB97M-V in C-PCM": -3.5}}, {"celsius": 160, "barrier_by_ωB97M-V_kJ_per_mol": 112.5, "log10_of_the_rate_per_second_in_pure_water": {"ωB97M-V": -0.6, "PBE0-D3(BJ)": -0.2, "r²SCAN-D4": 0.4, "LC-ωPBE-D3(BJ)": -2.2, "CCSD(T)": -1.8, "ωB97M-V in C-PCM": -2.0}}], "other_minima": [{"point": "intermediate 2", "what": "an adduct", "molecules": "Si₂H₆POF₃ + 3 H₂O", "free_energy_at_25_C_kJ_per_mol": {"ωB97M-V": 11.3, "PBE0-D3(BJ)": 9.5, "r²SCAN-D4": 3.5, "LC-ωPBE-D3(BJ)": 6.7, "CCSD(T)": 21.5, "ωB97M-V in C-PCM": 20.0}, "energy_without_thermal_terms_by_ωB97M-V_kJ_per_mol": -39.2, "centre": "Si2", "centre's_charge": 1.66, "centre's_neighbours": [{"atoms": "Si2–Si5", "group": "SiH₂(P), which leaves", "length_ang": 2.336, "bond_order": 0.88, "charge": 0.28}, {"atoms": "Si2–F1", "group": "F", "length_ang": 1.706, "bond_order": 0.49, "charge": -0.65, "hydrogen_bonds_accepted": 0, "angle_from_the_leaving_atom": 92}, {"atoms": "Si2–F3", "group": "F", "length_ang": 1.706, "bond_order": 0.49, "charge": -0.65, "hydrogen_bonds_accepted": 0, "angle_from_the_leaving_atom": 92}, {"atoms": "Si2–F4", "group": "F", "length_ang": 1.641, "bond_order": 0.6, "charge": -0.6, "hydrogen_bonds_accepted": 0, "angle_from_the_leaving_atom": 126}, {"atoms": "Si2–O7", "group": "OH₂", "length_ang": 1.744, "bond_order": 0.55, "charge": -0.73, "hydrogen_bonds_accepted": 0, "angle_from_the_leaving_atom": 120}]}], "net_reaction": {"about": "That bond's reaction with the neutral reagent, between separate molecules in the continuum with no explicit water, each at 1 mol/L but for water, which is pure. Against eight measured equilibria, ωB97M-V's net reactions are 28 kJ/mol (109%) too favourable for the four in which HF replaces a borate's OH, and 6 (47%) off on average for the rest.", "smiles": "F[Si](F)(F)[SiH2]P + O >> O[Si](F)(F)F + [SiH3]P", "free_energy_at_25_C_kJ_per_mol": {"ωB97M-V": -118.3, "PBE0-D3(BJ)": -100.6, "r²SCAN-D4": -116.1, "LC-ωPBE-D3(BJ)": -105.0, "CCSD(T)": -118.1, "ωB97M-V in C-PCM": -123.5}, "energy_without_thermal_terms_by_ωB97M-V_kJ_per_mol": -99.5}, "other_saddles_or_held_points": {"about": "These are the structures' own B3LYP-D4 energies, with no thermal terms, above the reactants' complex. None is on the paths above.", "list": [{"between": ["the reactants' complex", "intermediate 2"], "is_a_saddle": true, "energy_kJ_per_mol": 2.2, "changing_bonds_ang": ["Si–O 2.24"]}, {"between": ["intermediate 2", "an adduct"], "is_a_saddle": true, "energy_kJ_per_mol": 20.1, "changing_bonds_ang": ["Si–O 2.65"]}, {"between": ["the reactants' complex", "an adduct"], "is_a_saddle": true, "energy_kJ_per_mol": 24.6, "changing_bonds_ang": ["Si–O 2.06", "Si–O 2.50"]}, {"between": ["the products' complex", "an intermediate with the bond broken and a new group on the centre"], "is_a_saddle": true, "energy_kJ_per_mol": 91.6, "changing_bonds_ang": ["Si–H 3.35", "O–H 1.52", "O–H 1.04"]}, {"between": ["intermediate 1", "an intermediate with the bond broken and a new group on the centre"], "is_a_saddle": true, "energy_kJ_per_mol": 94.8, "changing_bonds_ang": ["Si–Si 3.67"]}, {"between": ["the products' complex", "an adduct"], "is_a_saddle": true, "energy_kJ_per_mol": 105.5, "changing_bonds_ang": ["Si–Si 3.27", "Si–H 2.38"]}, {"between": ["the products' complex", "intermediate 2"], "is_a_saddle": true, "energy_kJ_per_mol": 107.4, "changing_bonds_ang": ["Si–Si 3.27", "Si–H 2.54", "O–H 1.03", "O–H 1.51"]}]}, "starts_in_the_search": 7704, "series": ["SiF₃ bound to a substituted Si, in which what changes is the group that leaves", "SiF₃–SiH₂PH₂ with each etchant"], "structures_ang": {"the separate cluster": ["F 1.701 1.637 0.075", "Si 0.155 1.403 0.437", "F -0.658 2.142 -0.732", "F -0.099 2.301 1.743", "Si -0.391 -0.852 0.641", "P 0.024 -1.942 -1.301", "H 0.437 -1.407 1.738", "H -1.831 -0.932 0.984", "H 1.312 -1.366 -1.476", "H -0.649 -0.984 -2.107"], "the reactants' complex": ["F -0.842 3.338 -1.154", "Si -0.071 1.944 -0.832", "F -1.048 1.324 0.284", "F 1.247 2.493 -0.093", "Si 0.123 0.822 -2.859", "P -1.492 -0.753 -3.078", "O 1.532 0.397 2.568", "O -0.601 -1.212 3.215", "O 1.094 -0.250 -0.094", "O -0.489 -2.291 0.699", "H -0.067 1.819 -3.944", "H 1.468 0.214 -2.981", "H -2.549 0.139 -2.747", "H -1.353 -1.267 -1.763", "H 1.368 1.345 2.685", "H 1.459 0.242 1.596", "H -0.346 -1.812 3.931", "H 0.173 -0.607 3.094", "H 1.871 -0.597 -0.558", "H 0.508 -1.033 0.090", "H -1.376 -2.281 0.309", "H -0.609 -1.976 1.630"], "saddle 1": ["F -0.049 1.814 2.316", "Si -0.010 0.596 1.255", "F -0.960 -0.656 1.641", "F 0.075 1.005 -0.312", "Si 2.137 -0.285 1.593", "P 3.793 1.064 0.809", "O -2.051 1.496 0.829", "O -3.005 0.120 -1.258", "O -1.324 -2.026 -1.425", "O 1.121 -0.988 -2.192", "H 2.266 -1.595 0.902", "H 2.377 -0.502 3.045", "H 3.266 2.255 1.379", "H 3.188 1.266 -0.461", "H -2.486 0.999 0.079", "H -2.663 1.427 1.578", "H -2.426 -0.684 -1.319", "H -3.908 -0.220 -1.175", "H -0.438 -1.691 -1.704", "H -1.180 -2.408 -0.546", "H 1.047 -0.070 -1.882", "H 1.229 -0.917 -3.153"], "intermediate 1": ["F -0.804 -2.111 0.186", "Si 0.910 -1.839 0.282", "F 1.127 -3.464 0.415", "F 2.617 -1.609 0.344", "Si 0.666 -0.438 2.149", "P 1.296 1.653 1.493", "O 0.860 -1.237 -1.300", "O -0.970 0.396 -2.124", "O -2.809 -0.471 -0.570", "O -0.223 2.713 -1.319", "H -0.734 -0.306 2.631", "H 1.501 -0.895 3.295", "H 2.683 1.377 1.377", "H 1.373 2.255 2.776", "H 1.729 -0.976 -1.644", "H -0.695 1.336 -1.812", "H -1.785 0.110 -1.567", "H -0.228 -0.245 -1.843", "H -3.529 -0.955 -1.004", "H -2.221 -1.158 -0.187", "H 0.205 2.555 -0.447", "H -0.967 3.309 -1.131"], "saddle 2": ["F -0.344 1.513 1.506", "Si 0.453 0.364 2.281", "F -0.465 0.150 3.577", "F 0.260 -1.020 1.508", "Si 2.330 0.868 -0.384", "P 1.416 -0.840 -1.654", "O -1.933 1.866 -0.911", "O 1.898 0.710 2.901", "O -2.397 -1.921 0.547", "O -1.707 -0.604 -1.547", "H 1.783 2.004 -1.228", "H 3.761 0.886 -0.893", "H 1.966 -1.981 -1.019", "H 2.170 -0.942 -2.852", "H -1.356 1.979 -0.136", "H -1.561 2.451 -1.592", "H 2.519 0.873 2.150", "H -1.594 -2.013 1.087", "H -2.687 -2.829 0.363", "H -0.704 -0.757 -1.664", "H -1.814 0.395 -1.313", "H -1.996 -1.150 -0.725"], "the products' complex": ["F -0.722 -0.759 -1.377", "Si -1.546 0.562 -1.696", "F -1.411 0.816 -3.262", "F -3.079 0.172 -1.495", "Si -1.375 -1.002 2.327", "P 0.290 -2.233 1.402", "O 0.665 2.094 0.896", "O -1.153 1.828 -0.846", "O 2.367 0.188 0.076", "O 1.746 0.684 -2.566", "H -2.362 -1.820 3.076", "H -0.756 -0.017 3.250", "H -0.562 -3.145 0.726", "H 0.501 -3.056 2.540", "H -0.424 1.913 -0.119", "H 0.364 1.916 1.800", "H -2.078 -0.270 1.248", "H 1.922 -0.640 0.341", "H 2.178 0.285 -0.888", "H 1.337 1.387 0.686", "H 2.442 1.203 -2.998", "H 1.655 -0.107 -3.120"], "intermediate 2": ["F 0.764 -2.571 -0.660", "Si 0.296 -1.996 0.876", "F -0.034 -1.303 2.400", "F 1.111 -3.223 1.600", "Si -1.966 -1.993 0.292", "P -2.473 0.034 -0.631", "O 1.277 -0.592 0.549", "O 0.929 1.690 1.592", "O 0.470 2.673 -0.945", "O 1.712 0.347 -1.763", "H -2.876 -2.165 1.456", "H -2.319 -3.019 -0.726", "H -1.355 0.053 -1.509", "H -1.830 0.795 0.382", "H 1.126 0.286 1.080", "H 1.485 -0.319 -0.429", "H -0.470 2.725 -1.182", "H 0.134 1.754 2.144", "H 0.843 3.533 -1.198", "H 0.710 2.167 0.756", "H 1.263 1.216 -1.620", "H 1.205 -0.093 -2.464"]}, "run_times": ["search by a learned potential (OrbMol-v2) plus a model of solvation, 2 runs (12 to 22 atoms): 287 to 1,180 s each on 16 vCPUs (AMD EPYC, Intel Xeon).", "convergence of saddles, with the descents to their ends, by B3LYP-D4 in C-PCM water, in PySCF, 8 runs (22 atoms): 273 to 1,637 s each on 8 vCPUs (AMD EPYC, Intel Xeon).", "relaxation of the lowest candidates by B3LYP-D4 in C-PCM water, in PySCF, 6 runs (22 atoms): 49 to 433 s each on 8 vCPUs (AMD EPYC, Intel Xeon).", "vibrations by B3LYP-D4 in C-PCM water, in PySCF, 7 runs (22 atoms): 578 to 1,138 s each on 16 vCPUs (AMD EPYC, Intel Xeon).", "def2-TZVPD single points in PySCF, in four functionals in SMD water, and in ωB97M-V also in C-PCM and a vacuum, 17 runs (3 to 22 atoms): 18 to 820 s each on 4 vCPUs (AMD EPYC, Intel Xeon).", "search by a learned potential (OrbMol-v2) plus a model of solvation, 4 runs (3 to 10 atoms): 10 to 93 s each on 4 vCPUs (AMD EPYC).", "relaxation of the lowest candidates by B3LYP-D4 in C-PCM water, in PySCF, 5 runs (3 to 12 atoms): 16 to 133 s each on 4 vCPUs (AMD EPYC).", "vibrations by B3LYP-D4 in C-PCM water, in PySCF, 5 runs (3 to 12 atoms): 7 to 235 s each on 4 vCPUs (AMD EPYC, Intel Xeon)."]}